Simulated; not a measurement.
{"formula": "C14H10O10", "space_group": "P-1", "property": "Bader charges", "method": {"name": "r²SCAN+rVV10, with Bader's analysis of the density", "program": "our DFT code", "known_error": "In our tests on over 100 crystals, our DFT code's and VASP's mean charges of an element differed by 0.01 e in the median, and by about 0.3 e at most, in perchlorates, where our DFT code's match a calculation with all the electrons."}, "notes": ["Sites are numbered by element in the order of the structure's list, and are given only where an element's atoms differ by 0.05 e or more.", "A Bader charge is not an oxidation state: in a salt it's usually smaller, and in an alloy it also counts how the atoms share the space.", "Our own script averages the atoms' charges, and gives any maximum of the density on a bond between two like atoms of a non-metal or metalloid to those atoms.", "The remaining notes are on the crystal's structure and ground state.", "In a crystal of molecules, the gap in r²SCAN+rVV10 was typically 35 to 45% narrower than by G₀W₀ in our tests."], "values": {"mean_charges_e": {"C": 0.48, "H": 0.54, "O": -1.21}, "charges_of_unlike_sites_e": {"C1": 0.63, "C2": 0.64, "C3": 0.01, "C4": 0.51, "C5": 0.04, "C6": 0.04, "C7": 1.52, "H1": 0.12, "H2": 0.66, "H3": 0.61, "H4": 0.65, "H5": 0.65, "O1": -1.22, "O2": -1.22, "O3": -1.23, "O4": -1.16, "O5": -1.24}, "mean_basin_volumes_Å3": {"C": 8.1, "H": 2.6, "O": 15.6}}, "structure": {"cell": {"a": 4.589, "b": 7.518, "c": 9.138, "alpha": 101.46, "beta": 96.13, "gamma": 103.98}, "sites": [["C", "2i", 0.0451, 0.4734, 0.2847], ["C", "2i", 0.0592, 0.362, 0.7028], ["C", "2i", 0.0679, 0.6785, 0.8391], ["C", "2i", 0.2814, 0.3567, 0.8163], ["C", "2i", 0.286, 0.6683, 0.9537], ["C", "2i", 0.3923, 0.5071, 0.9417], ["C", "2i", 0.3948, 0.817, 0.0894], ["H", "2i", 0.0164, 0.1974, 0.1509], ["H", "2i", 0.2307, 0.7716, 0.4798], ["H", "2i", 0.2663, 0.1025, 0.4451], ["H", "2i", 0.3251, 0.3638, 0.3899], ["H", "2i", 0.4002, 0.0858, 0.2951], ["O", "2i", 0.0544, 0.7867, 0.4147], ["O", "2i", 0.2602, 0.4823, 0.3985], ["O", "2i", 0.305, 0.9585, 0.1187], ["O", "2i", 0.3875, 0.1996, 0.8024], ["O", "2i", 0.4242, 0.1682, 0.3974]], "relaxed_in": "r²SCAN+rVV10", "starting_structure": "a measured one from the Crystallography Open Database"}, "ground_state": {"method": "r²SCAN+rVV10", "program": "our DFT code", "energy_above_hull_meV_per_atom": 151, "magnetic_order": "none"}, "run_times": {"this_property": ["Our DFT code, r²SCAN+rVV10 single point with Bader charges (34 atoms, 160 k-points): 15 s on 16 vCPUs (AMD EPYC)."]}}